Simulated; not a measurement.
{"formula": "YCo2In", "space_group": "Pmma", "property": "surface energy and work function", "of": {"face": "(1 0 1)", "terminations": ["Co, with In at 0.28 Å beneath it as cut", "Y, with Co at 0.17 Å beneath it as cut"]}, "method": {"name": "r²SCAN on a slab", "program": "dft", "known_error": "In our r²SCAN tests on four faces of Fe and Ni, work functions were 0.25 to 1.0 eV too low, and Fe's mean surface energy matched measurement; other magnets' are untested."}, "notes": ["The slab was started in the crystal's magnetic order, and no other was tried at the face.", "The surface stress is rough: in our test on one face of a metal, it went from 0.8 to 1.9 N/m with the mesh and the thickness.", "The moments are sizes, for each element's outermost atoms, however deep those lie. Each is within a sphere whose radius is about 0.4 of its atom's shortest bond, so a change in that bond at the face changes the value by that alone.", "The cut breaks 17.0 Y–In (3.22 to 3.29 Å), 14.2 Y–Co (2.72 to 3.17 Å), 11.3 Co–Co (2.43 to 2.76 Å), 2.8 Co–In (2.84 Å) and 2.8 In–In (3.31 Å) bonds per nm², for the two new faces together.", "The slab's two sides differ, so its energy and stress are their means, and any pair of numbers is in the order of the terminations.", "The slab is bare and stoichiometric. A learned potential (PET-OMat) chose its cut and starting positions, from which r²SCAN relaxed it, with its middle held. A reconstruction may have been missed, and no other thickness was tried.", "The remaining notes are on the crystal's structure and ground state.", "r²SCAN puts the magnetic metals Cr, Fe and Co too low in energy beside many of their compounds, so one that has been made can seem unstable, most of all where that element is among its competing phases.", "r²SCAN can give a metal moments that are too large, or that the real one lacks, and can choose the wrong order."], "caution": "The crystal's structure or ground state is in some doubt; see the notes after the results.", "structure": {"cell": {"a": 4.982, "b": 4, "c": 7.289}, "sites": [["Y", "2e", 0.25, 0, 0.2917], ["Co", "2b", 0, 0.5, 0], ["Co", "2e", 0.25, 0, 0.9179], ["In", "2f", 0.25, 0.5, 0.6494]], "relaxed_in": "r²SCAN", "starting_structure": "a calculated one from the Materials Project", "slab": {"atoms": 48, "thickness_A": 12.3, "surface_cell": {"a": 4.0, "b": 17.66, "gamma": 90.0}}}, "values": {"mean_surface_energy_J_per_m2": 1.5, "work_function_eV": [4.18, 3.09], "mean_tensile_surface_stress_averaged_over_directions_N_per_m": 1.7, "outer_atoms_move_out_from_slab_middle_A": [{"Co": -0.29}, {"Y": 0.06}], "moment_within_spheres_of_topmost_atoms_μB": [{"Co": 1.85}, {"Co": 1.7}], "their_moment_within_spheres_in_the_crystal_μB": [{"Co": 1.74}, {"Co": 1.92}]}, "ground_state": {"method": "r²SCAN", "program": "dft", "energy_above_hull_meV_per_atom": 23, "magnetic_order": "antiferromagnetic", "kind_of_order_is_decided_in_this_method": false}, "notes_on_the_results": {"notes": ["The remaining notes are on the crystal's structure and ground state.", "The magnetic order is undecided, since the lowest states are too close to rank with confidence."]}, "run_times": {"this_property": ["The learned potential PET-OMat, first guess at the structure, which DFT may not use (16 atoms): 7 s on 4 vCPUs (Intel Xeon).", "The learned potential PET-OMat, screening and relaxations of candidate slabs, 3 runs (at most 96 atoms): from 45 s (1 face) to 4.0 min (13 faces) on 16 vCPUs, summing to 6.7 min.", "r²SCAN relaxation in a fixed cell, 3 runs (spin-polarised, cell with vacuum): from 47 s (16 atoms, 80 k-points, 4 steps) to 4.4 min (48 atoms, 30 k-points, 7 steps) on 16 vCPUs (AMD EPYC), summing to 9.0 min.", "r²SCAN relaxation in a fixed cell (48 atoms, 30 k-points, spin-polarised, cell with vacuum, 9 steps): 18 s on one H100 GPU.", "r²SCAN single point, 5 runs (spin-polarised): from 54 s (16 atoms, 154 k-points, cell with vacuum) to 5.5 min (48 atoms, 56 k-points, cell with vacuum) on 16 vCPUs (AMD EPYC), summing to 16 min.", "r²SCAN single point (16 atoms, 770 k-points, spin-polarised): 4 s on one H100 GPU.", "r²SCAN single point (16 atoms, 896 k-points, spin-polarised): 1.9 min on 4 vCPUs (Intel Xeon 6975P-C).", "Together these used 8.6 vCPU-hours and 23 s of an H100.", "These runs were for 4 cuts of its faces together."]}}